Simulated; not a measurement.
{"series": "Knocking atoms off α-cristobalite SiO₂(101) with 4.9 F per nm², then modified (added HF: 6 in the cell, or 3.7 per nm²), along the normal", "what_changes": "the kicked atoms", "about": "These values are gathered from the members' own records, and the series may have further members that aren't given here. A pair of members is compared in the methods that have both. The methods disagree on it if two put it in opposite orders, each by more than any stated margin, and it's otherwise too close to tell if one is within that margin. Signs are counted likewise. A percentage is null where the mean size is within the margin. Agreement between methods doesn't show that they're right.", "quantities": [{"quantity": "the least kick that takes it off, in eV", "methods_and_checks": ["Molecular dynamics in r²SCAN in VASP, on few k-points, with each threshold found to within 3%. Where surfaces are compared, each has one site, chosen for its few bonds to the host, and beside a foreign atom if any is. It needn't be the easiest site. A group's atoms all get the same velocity, and the threshold for a recoil of just one of them could be quite different. A sample was searched again in other functionals. Three thresholds in r²SCAN were checked against electron-beam damage. A threshold's largest part is the energy to free an atom, which was checked by 24 elements' cohesive energies, without zero-point or spin–orbit terms. In r²SCAN those are a mean of 0.36 eV (6%) off, and the differences between elements 0.51 eV (25%), of which 94% have the right sign. The three thresholds meet the marks that were set beforehand, and those differences miss theirs, of 20%. Neither check has a surface of this sort, so it's unchecked."], "members": [{"member": "OSiF₂(OH) from atom 98, with 1 bond to Si", "note": "Its own record lists doubts.", "r²SCAN": 12.2}, {"member": "SiF₂(OH) from atom 97, with 1 bond to O", "r²SCAN": 13.1}]}, {"quantity": "the frozen removal energy, in eV", "methods_and_checks": ["In VASP, on few k-points. The energy to take the kicked atoms far away with every atom frozen, theirs and the slab's, as single points on the r²SCAN structure. The slab and the free atoms are each neutral, and each the lowest that a few starting spins led to. The other methods start from r²SCAN's electronic states, and only rVV10 has long-range dispersion. Nothing relaxes, so it's more than a desorption energy. It can't be measured."], "members": [{"member": "OSiF₂(OH) from atom 98, with 1 bond to Si", "note": "Its own record lists doubts.", "r²SCAN": 6.92, "r²SCAN+rVV10": 7.21, "PBEsol": 7.02, "RPBE": 5.9, "HSE06": 6.68}, {"member": "SiF₂(OH) from atom 97, with 1 bond to O", "r²SCAN": 6.7, "r²SCAN+rVV10": 6.95, "PBEsol": 6.78, "RPBE": 5.75, "HSE06": 6.5}], "agreement": {"margin": 0.1, "all methods": {"on_each_member's_sign": {"agree": 2, "disagree": 0}, "on_each_pair's_order": {"agree": 1, "disagree": 0}}, "r²SCAN+rVV10 against r²SCAN": {"on_each_member's_sign": {"agree": 2, "disagree": 0}, "on_each_pair's_order": {"agree": 1, "disagree": 0}, "mean_difference": 0.27, "mean_absolute_difference_as_percent_of_the_mean_size": 4.0, "mean_absolute_difference_in_changes_between_members_as_percent_of_their_mean_size": 18.2}, "PBEsol against r²SCAN": {"on_each_member's_sign": {"agree": 2, "disagree": 0}, "on_each_pair's_order": {"agree": 1, "disagree": 0}, "mean_difference": 0.09, "mean_absolute_difference_as_percent_of_the_mean_size": 1.3, "mean_absolute_difference_in_changes_between_members_as_percent_of_their_mean_size": 9.1}, "RPBE against r²SCAN": {"on_each_member's_sign": {"agree": 2, "disagree": 0}, "on_each_pair's_order": {"agree": 1, "disagree": 0}, "mean_difference": -0.985, "mean_absolute_difference_as_percent_of_the_mean_size": 14.5, "mean_absolute_difference_in_changes_between_members_as_percent_of_their_mean_size": 31.8}, "HSE06 against r²SCAN": {"on_each_member's_sign": {"agree": 2, "disagree": 0}, "on_each_pair's_order": {"agree": 1, "disagree": 0}, "mean_difference": -0.22, "mean_absolute_difference_as_percent_of_the_mean_size": 3.2, "mean_absolute_difference_in_changes_between_members_as_percent_of_their_mean_size": 18.2}}}]}